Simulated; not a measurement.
{"formula": "Y2Bi2O7", "space_group": "Cm", "property": "second-order optical susceptibility", "method": {"name": "r²SCAN perturbation theory to third order, for the electrons at low frequency with the ions held", "program": "The DFT code, with our own scripts for the figures over directions", "known_error": "In our tests on 17 crystals with gaps over 1.5 eV in r²SCAN, a main entry was typically 15% from the one measured with infrared light and at worst 3 times it, in NaNO₂, and small entries were far rougher."}, "notes": ["The response has local fields but no excitons, and keeps r²SCAN's own gap, which is about 1.9 eV on its k-mesh, though a mesh can miss the band edges.", "d is half of χ⁽²⁾, in Voigt's notation with x along a, y along b and z normal to both. Symmetry, and Kleinman's at low frequency, gives the entries that aren't listed, and all change sign in the inverted crystal.", "A powder's d is Kurtz and Perry's root mean square over orientations, which ignores phase matching. The largest d is a size, without its sign.", "Where a cation has a lone pair, as Pb, Bi and Sn can, r²SCAN can greatly overstate the polar distortion, as it did in PbTiO₃ and Sn₂P₂S₆.", "The tests that give the known error had no compound of Bi.", "The values leave out spin–orbit coupling.", "The remaining notes are on the crystal's structure and ground state.", "The gap in r²SCAN is typically 20 to 30% too narrow, by our tests."], "caution": "The crystal's structure or ground state is in some doubt; see the notes after the results.", "values": {"powder_d_pm_per_V": 9.13, "largest_d_with_pump_and_harmonic_polarised_alike_pm_per_V": 14.1, "light_polarised_for_that_d": "at θ = 45° from z and φ = 161° from x", "d_pm_per_V": {"d13": 7.95, "d12": 6.94, "d11": 6.22, "d32": -3.43, "d33": -2.46, "d31": -2.43}, "refractive_indices_for_light_polarised": {"along b": 2.187, "at θ = 27° from z and φ = 0° from x": 2.255, "at θ = 63° from z and φ = 180° from x": 2.32}, "miller_ratio_pm_per_V": 0.134}, "structure": {"cell": {"a": 7.387, "b": 8.129, "c": 5.318, "beta": 96.14}, "sites": [["Y", "4b", 0, 0.2359, 0], ["Bi", "2a", 0.2248, 0, 0.5027], ["Bi", "2a", 0.7373, 0, 0.5279], ["O", "2a", 0.0187, 0, 0.7469], ["O", "2a", 0.4362, 0, 0.7855], ["O", "2a", 0.9793, 0, 0.25], ["O", "4b", 0.2319, 0.2996, 0.7819], ["O", "4b", 0.2924, 0.1912, 0.278]], "relaxed_in": "r²SCAN", "starting_structure": "a calculated one from the Alexandria database"}, "ground_state": {"method": "r²SCAN", "program": "dft", "energy_above_hull_meV_per_atom": 79, "magnetic_order": "none"}, "notes_on_the_results": {"notes": ["Miller's ratio is the powder's d over the cube of the mean linear susceptibility. The run bounds its own numerical error at 0.04 pm/V in an entry of d.", "The remaining notes are on the crystal's structure and ground state.", "In a separate calculation of its elastic constants at 0 K, a strain lowered the structure's energy, so it came out mechanically unstable. These values are for it undistorted."]}, "run_times": {"this_property": ["r²SCAN DFPT Raman tensors and χ⁽²⁾ with their ground state (11 atoms, 5×5×5 k-mesh, further k-points of its own for the field's response): 71 s on 16 vCPUs (AMD EPYC)."]}}